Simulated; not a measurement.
{"formula": "ZrPd9Te2", "space_group": "P4/mmm", "property": "Bader charges", "method": {"name": "r²SCAN, with Bader's analysis of the density", "program": "our DFT code", "known_error": "In our tests on over 100 crystals, our DFT code's and VASP's mean charges of an element differed by 0.01 e in the median, and by about 0.3 e at most, in perchlorates, where our DFT code's match a calculation with all the electrons."}, "notes": ["Sites are numbered by element in the order of the structure's list, and are given only where an element's atoms differ by 0.05 e or more.", "A Bader charge is not an oxidation state: in a salt it's usually smaller, and in an alloy it also counts how the atoms share the space.", "Our own script averages the atoms' charges, and gives any maximum of the density on a bond between two like atoms of a non-metal or metalloid to those atoms.", "Electrons between the atoms, as in an electride, count as an atom's unless the density has a maximum there.", "The values leave out spin–orbit coupling."], "values": {"mean_charges_e": {"Zr": 1.84, "Pd": -0.26, "Te": 0.23}, "charges_of_unlike_sites_e": {"Pd1": -0.49, "Pd2": -0.11, "Pd3": -0.11, "Pd4": -0.34}, "mean_basin_volumes_Å3": {"Zr": 12.2, "Pd": 16.4, "Te": 19.9}}, "structure": {"cell": {"a": 4.007, "c": 12.439}, "sites": [["Zr", "1a", 0, 0, 0], ["Pd", "1c", 0.5, 0.5, 0], ["Pd", "2e", 0, 0.5, 0.5], ["Pd", "2h", 0.5, 0.5, 0.3219], ["Pd", "4i", 0, 0.5, 0.1564], ["Te", "2g", 0, 0, 0.3405]], "relaxed_in": "r²SCAN", "starting_structure": "a calculated one from the Alexandria database"}, "ground_state": {"method": "r²SCAN", "program": "our DFT code", "energy_above_hull_meV_per_atom": 79, "magnetic_order": "none"}, "run_times": {"this_property": ["Our DFT code, r²SCAN single point with Bader charges (12 atoms, 432 k-points): 57 s on 4 vCPUs (Intel Xeon)."]}}